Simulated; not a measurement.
{"formula": "FrAg3S2", "space_group": "P-3m1", "property": "spin–orbit splittings at the band edges", "method": {"name": "r²SCAN with spin–orbit coupling", "program": "dft", "known_error": "In our tests on 11 semiconductors with no atom heavier than tellurium, r²SCAN's split-off energies were typically 5% under the measured ones (in Carrier and Wei, arXiv:cond-mat/0403409), while its gaps are usually too narrow, and its spin splittings have had only one test against measurement (Sakano et al., arXiv:1205.3005)."}, "notes": ["The bands, and so the gap, were made self-consistent with spin–orbit coupling, with no atom moved.", "The crystal has an inversion, which with time reversal keeps every level twofold, so no band's spins are split.", "Coordinates of k are in the reciprocal axes of the conventional cell.", "The remaining notes are on the crystal's structure and ground state.", "Nearly all the compounds of Fr from which the hull is built are copies of like elements' compounds, so a missing competing phase is likelier than usual.", "r²SCAN+rVV10 puts Cu's and Ag's filled d levels too high, so such a compound's gap is typically 0.6 to 1.1 eV too narrow, and can close."], "values": {"r²SCAN_gap_without_the_coupling_eV": 2.32, "r²SCAN_gap_with_the_coupling_eV": 2.29, "valence_top_at": "A", "conduction_bottom_at": "near k = (0, 0, 0.14)", "valence_spin_splitting_meV": 0, "valence_spin_splitting_coefficient_α_eV_Å": 0, "conduction_spin_splitting_meV": 0, "conduction_spin_splitting_coefficient_α_eV_Å": 0}, "structure": {"cell": {"a": 5.943, "c": 5.878}, "sites": [["Fr", "1a", 0, 0, 0], ["Ag", "3f", 0.5, 0, 0.5], ["S", "2d", "1/3", "2/3", 0.2197]], "relaxed_in": "r²SCAN+rVV10", "starting_structure": "a guess, made by putting other elements into another crystal's structure, with its cell estimated from like compounds, by learned potentials and a fit to DFT's volumes"}, "ground_state": {"method": "r²SCAN+rVV10", "program": "dft", "energy_above_hull_meV_per_atom": 19, "magnetic_order": "none"}, "notes_on_the_results": {"notes": ["Without the coupling, neither edge is a threefold level that lies clear of the other bands, so no split-off energy is given.", "The remaining notes are on the crystal's structure and ground state.", "The crystal lies 19 meV per atom above another structure of this formula, one built by analogy with a form of CsAg₃S₂, in space group C2/m."]}, "run_times": {"this_property": ["r²SCAN single point, 2 runs (6 atoms): 9 s (4×4×4 k-mesh) and 13 s (336 k-points) on 4 vCPUs (Intel Xeon).", "r²SCAN single point with band energies, 3 runs (6 atoms, 4×4×4 k-mesh): from 9 s (bands at 22 k-points) to 24 s (bands at 59 k-points) on 4 vCPUs (Intel Xeon), summing to 43 s.", "r²SCAN+SOC single point with band energies (6 atoms, 4×4×4 k-mesh, with a search for the band edges over many further k-points): 91 s on 16 vCPUs (Intel Xeon).", "Together these used 29 vCPU-minutes."]}}